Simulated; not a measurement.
{"formula": "HgOsBr6", "space_group": "C2/c", "property": "refractive index and optical absorption", "method": {"name": "r²SCAN+rVV10 by independent particles, moved to HSE06's gap, without excitons, local fields, phonons or spin–orbit coupling", "program": "dft", "known_error": "We have no test on magnets, and in our tests on 54 other crystals with direct gaps over 1.2 eV, it missed the refractive index measured below the gap by 3% on average."}, "notes": ["Spin–orbit coupling, which is left out, may change the gap and this spectrum.", "The onsets share the error of HSE06's gap. In our one test on a magnet of a 4d or 5d metal HSE06's gap was about 2 eV wider than the measured one, and in 44 magnetic insulators of 3d metals it missed by 0.7 eV on average.", "The remaining notes are on the crystal's structure and ground state.", "Without a U, the gap in r²SCAN+rVV10 of a compound with moments on an open d shell can be several times too narrow.", "With spin–orbit coupling a gap in r²SCAN+rVV10 is usually too narrow, so it needn't be nearer the real one than the gap without.", "The magnetic orders were compared without spin–orbit coupling, which is strong on Os, and can change which is lowest.", "r²SCAN+rVV10 can choose the wrong magnetic order, or give one to a crystal that really has none."], "caution": "The crystal's structure or ground state is in some doubt; see the notes after the results.", "structure": {"cell": {"a": 8.104, "b": 10.446, "c": 11.683, "beta": 100.17}, "sites": [["Hg", "4e", 0, 0.223, 0.25], ["Os", "4c", 0.25, 0.25, 0], ["Br", "8f", 0.0289, 0.3291, 0.464], ["Br", "8f", 0.1136, 0.0672, 0.8972], ["Br", "8f", 0.2189, 0.3713, 0.8126]], "relaxed_in": "r²SCAN+rVV10", "starting_structure": "a calculated one from the Alexandria database"}, "values": {"refractive_index_at_long_wavelengths": 2.43, "electronic_permittivity": 5.92, "refractive_index_at_589_nm": 3.2, "refractive_index_at_589_nm_by_polarisation": {"along b": 3.05, "at 9° from a": 3.06, "nearly perpendicular to the ab plane": 3.48}, "birefringence_at_long_wavelengths": 0.171, "birefringence_at_589_nm": 0.432, "abbe_number": null, "onset_of_direct_absorption_at_1_per_μm_eV": 1.9, "onset_above_band_gap_eV": 0.13, "onset_of_direct_absorption_at_10_per_μm_eV": 2.02, "direct_absorption_at_589_nm_per_μm": 26, "efficiency_of_an_ideal_solar_cell_0.5_μm_thick_by_direct_absorption_percent": 23.1}, "ground_state": {"method": "r²SCAN+rVV10", "program": "dft", "energy_above_hull_meV_per_atom": 26, "magnetic_order": "antiferromagnetic"}, "notes_on_the_results": {"notes": ["Every transition is moved up by 0.88 eV, which makes the least direct gap 1.85 eV, as in HSE06. The band gap in HSE06 is 1.77 eV, and without phonons nothing is absorbed between the two.", "The transition across r²SCAN+rVV10's least direct gap is forbidden or nearly so: its Kane energy 2|p|²/m is under 0.01 eV. The first transition at that point whose mean Kane energy is 1 eV or more lies 1.51 eV higher.", "Some polarisation reaches 1 per μm at 1.88 eV, and at 1.98 eV all of them do, a spread of 0.09 eV. The first polarisation lies along b and the last nearly perpendicular to the ab plane, 90° apart.", "Up to 9 eV, the mean ε₂, smoothed by 0.1 eV, has 5 peaks, of which the lowest in energy and the most prominent are 5.4 at 2.1 eV, 7.4 at 3.4 eV, 4.5 at 5.1 eV and 5.0 at 6.9 eV.", "Light of 589 nm lies above the direct gap, so the index there is the real part of a complex one, which we haven't tested and which can change fast with the wavelength. The mean index doesn't rise from 656 nm to 486, where it is 3.09 and 2.67, so it has no Abbe number.", "Sunlight (AM1.5G) offers 20.5 mA/cm² above the band gap of 1.77 eV, of which a film 500 nm thick on a mirror, with no reflection at its front, absorbs 17.1 by direct transitions. With only the radiative loss of a perfect absorber with that gap, a film's efficiency would be 23.1%.", "In a magnet one shift for all transitions is crude, and those within an ion's own shell, which colour many such crystals, are missing. Local fields would lower the index and the absorption most for light polarised perpendicular to its chains. If p, d or f levels of Hg and Os form a band edge, spin–orbit coupling mixes them, which can brighten a weak or forbidden transition, though not one that parity forbids, and can shrink the spread between polarisations.", "The remaining notes are on the crystal's structure and ground state.", "The ground state's band edges weren't searched for again with spin–orbit coupling, so its gap with that may be too wide.", "By the formula's charges, its Os has four 5d electrons, and in an octahedron spin–orbit coupling usually leaves such an ion with no moment (J = 0). So the real crystal may well have no moments on Os, and no order of them. In our tests K₂OsBr₆ and Ba₂YIrO₆ kept their moments even with the coupling, though both are really non-magnetic (Warzanowski et al., doi:10.1103/PhysRevB.108.125120, 2023; and Hammerath et al., arXiv:1707.06027, 2017)."]}, "run_times": {"this_property": ["HSE06 single point with band energies (32 atoms, 6 k-points, bands at 8 k-points, spin-polarised): 85 s on 32 vCPUs (Intel Xeon).", "r²SCAN+rVV10 single point with independent-particle optics (32 atoms, 40 k-points, 345 bands, k·p interpolation between the k-points, spin-polarised): 3.5 min on 16 vCPUs (AMD EPYC).", "r²SCAN+rVV10 single point with independent-particle optics (32 atoms, 40 k-points, 1 k-point for the optics, 71 empty bands, spin-polarised): 70 s on 16 vCPUs (AMD EPYC).", "Together these used 2.0 vCPU-hours."]}}